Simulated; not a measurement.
{"series": "Ions by the loss of I from HfI(NMe2)ₙ, in the gas", "what_changes": "the number of NMe2 ligands, n", "about": "These values are gathered from the members' own records, and the series may have further members that aren't given here. A pair of members is compared in the methods that have both. The methods disagree on it if two put it in opposite orders, each by more than any stated margin, and it's otherwise too close to tell if one is within that margin. Signs are counted likewise. A percentage is null where the mean size is within the margin. Agreement between methods doesn't show that they're right.", "quantities": [{"quantity": "the threshold at 0 K of dissociative attachment, with the electron on what is lost, in eV", "methods_and_checks": ["A threshold is the least energy that an electron has to bring for the parts at rest, with no barrier or resonance calculated, and a negative one means that the step gives out energy. Single points in PySCF, in a triple-zeta basis with diffuse functions (quadruple zeta for CCSD(T)), on ωB97X-D3(BJ) structures, with a shared spin–orbit shift and, unless the value is vertical, zero-point energy. A member may never have been made. Each ion has the lowest form that any start reached. Other isomers weren't searched for, and may lie lower. Thresholds of attachment aren't checked against measurements."], "members": [{"member": "e⁻ + HfI → Hf + I⁻", "note": "In the reference determinant of B2GP-PLYP-D3(BJ), HfI is a mixture of spins (⟨S²⟩ is 1.01, against 0.75 for a pure doublet), which makes B2GP-PLYP-D3(BJ) less sure. One determinant may give only part of the spin–orbit lowering of the free Hf, so thresholds that produce it may be too high.", "ωB97M-V": 0.41, "PBE0-D3(BJ)": 0.49, "r²SCAN-D4": 0.49, "B2GP-PLYP-D3(BJ)": 0.65, "CCSD(T)": 0.51}, {"member": "e⁻ + HfI(NMe2) → Hf(NMe2) + I⁻", "ωB97M-V": 0.65, "PBE0-D3(BJ)": 0.75, "r²SCAN-D4": 0.79, "B2GP-PLYP-D3(BJ)": 0.93, "CCSD(T)": 0.75}, {"member": "e⁻ + HfI(NMe2)2 → Hf(NMe2)2 + I⁻", "ωB97M-V": 0.66, "PBE0-D3(BJ)": 0.92, "r²SCAN-D4": 1.12, "B2GP-PLYP-D3(BJ)": 0.92}, {"member": "e⁻ + HfI(NMe2)3 → Hf(NMe2)3 + I⁻", "ωB97M-V": 1.33, "PBE0-D3(BJ)": 1.29, "r²SCAN-D4": 1.23, "B2GP-PLYP-D3(BJ)": 1.52}], "agreement": {"margin": 0.05, "all methods": {"on_each_member's_sign": {"agree": 4, "disagree": 0}, "on_each_pair's_order": {"agree": 5, "disagree": 0, "too_close_to_tell": 1}}, "PBE0-D3(BJ) against ωB97M-V": {"on_each_member's_sign": {"agree": 4, "disagree": 0}, "on_each_pair's_order": {"agree": 5, "disagree": 0, "too_close_to_tell": 1}, "mean_difference": 0.1, "mean_absolute_difference_as_percent_of_the_mean_size": 15.7, "mean_absolute_difference_in_changes_between_members_as_percent_of_their_mean_size": 33.2}, "r²SCAN-D4 against ωB97M-V": {"on_each_member's_sign": {"agree": 4, "disagree": 0}, "on_each_pair's_order": {"agree": 5, "disagree": 0, "too_close_to_tell": 1}, "mean_difference": 0.145, "mean_absolute_difference_as_percent_of_the_mean_size": 25.6, "mean_absolute_difference_in_changes_between_members_as_percent_of_their_mean_size": 62.8}, "B2GP-PLYP-D3(BJ) against ωB97M-V": {"on_each_member's_sign": {"agree": 4, "disagree": 0}, "on_each_pair's_order": {"agree": 5, "disagree": 0, "too_close_to_tell": 1}, "mean_difference": 0.242, "mean_absolute_difference_as_percent_of_the_mean_size": 31.8, "mean_absolute_difference_in_changes_between_members_as_percent_of_their_mean_size": 10.5}, "CCSD(T) against ωB97M-V": {"on_each_member's_sign": {"agree": 2, "disagree": 0}, "on_each_pair's_order": {"agree": 1, "disagree": 0}, "mean_difference": 0.1, "mean_absolute_difference_as_percent_of_the_mean_size": 18.9, "mean_absolute_difference_in_changes_between_members_as_percent_of_their_mean_size": 0.0}}}, {"quantity": "the threshold at 0 K of dissociative ionisation, in eV", "methods_and_checks": ["A threshold is the least energy that an electron has to bring for the parts at rest, with no barrier or resonance calculated, and a negative one means that the step gives out energy. Single points in PySCF, in a triple-zeta basis with diffuse functions (quadruple zeta for CCSD(T)), on ωB97X-D3(BJ) structures, with a shared spin–orbit shift and, unless the value is vertical, zero-point energy. A member may never have been made. Each ion has the lowest form that any start reached. Other isomers weren't searched for, and may lie lower. The check that follows covers only the members that are marked as within it. On 16 measured thresholds of dissociative ionisation (of halomethanes, three hydrides and three carbonyls), ωB97M-V is off by a mean of 0.25 eV (2.1%), which passes the limit of 3% that was set beforehand, as do its trends."], "members": [{"member": "e⁻ + HfI → Hf⁺ + I + 2 e⁻", "note": "The spin–orbit shift, which is only rough for a transition metal's ions, is 0.39 eV for this value. In the reference determinant of B2GP-PLYP-D3(BJ), HfI is a mixture of spins (⟨S²⟩ is 1.01, against 0.75 for a pure doublet), which makes B2GP-PLYP-D3(BJ) less sure. Its own record has more doubts.", "ωB97M-V": 9.79, "PBE0-D3(BJ)": 10.04, "r²SCAN-D4": 10.04, "B2GP-PLYP-D3(BJ)": 10.06, "CCSD(T)": 9.89}, {"member": "e⁻ + HfI(NMe2) → Hf(NMe2)⁺ + I + 2 e⁻", "note": "In the reference determinant of CCSD(T), Hf(NMe2)⁺ is a mixture of spins (⟨S²⟩ is 0.42, against 0.00 for a pure singlet), which makes CCSD(T) less sure.", "ωB97M-V": 9.47, "PBE0-D3(BJ)": 9.62, "r²SCAN-D4": 9.67, "B2GP-PLYP-D3(BJ)": 9.65, "CCSD(T)": 9.61}, {"member": "e⁻ + HfI(NMe2)2 → Hf(NMe2)2⁺ + I + 2 e⁻", "ωB97M-V": 9.46, "PBE0-D3(BJ)": 9.5, "r²SCAN-D4": 9.56, "B2GP-PLYP-D3(BJ)": 9.55}, {"member": "e⁻ + HfI(NMe2)3 → Hf(NMe2)3⁺ + I + 2 e⁻", "ωB97M-V": 9.48, "PBE0-D3(BJ)": 9.5, "r²SCAN-D4": 9.49, "B2GP-PLYP-D3(BJ)": 9.6}], "agreement": {"margin": 0.05, "all methods": {"on_each_member's_sign": {"agree": 4, "disagree": 0}, "on_each_pair's_order": {"agree": 3, "disagree": 0, "too_close_to_tell": 3}}, "PBE0-D3(BJ) against ωB97M-V": {"on_each_member's_sign": {"agree": 4, "disagree": 0}, "on_each_pair's_order": {"agree": 3, "disagree": 0, "too_close_to_tell": 3}, "mean_difference": 0.115, "mean_absolute_difference_as_percent_of_the_mean_size": 1.2, "mean_absolute_difference_in_changes_between_members_as_percent_of_their_mean_size": 80.0}, "r²SCAN-D4 against ωB97M-V": {"on_each_member's_sign": {"agree": 4, "disagree": 0}, "on_each_pair's_order": {"agree": 3, "disagree": 0, "too_close_to_tell": 3}, "mean_difference": 0.14, "mean_absolute_difference_as_percent_of_the_mean_size": 1.5, "mean_absolute_difference_in_changes_between_members_as_percent_of_their_mean_size": 82.0}, "B2GP-PLYP-D3(BJ) against ωB97M-V": {"on_each_member's_sign": {"agree": 4, "disagree": 0}, "on_each_pair's_order": {"agree": 3, "disagree": 0, "too_close_to_tell": 3}, "mean_difference": 0.165, "mean_absolute_difference_as_percent_of_the_mean_size": 1.7, "mean_absolute_difference_in_changes_between_members_as_percent_of_their_mean_size": 60.0}, "CCSD(T) against ωB97M-V": {"on_each_member's_sign": {"agree": 2, "disagree": 0}, "on_each_pair's_order": {"agree": 1, "disagree": 0}, "mean_difference": 0.12, "mean_absolute_difference_as_percent_of_the_mean_size": 1.2, "mean_absolute_difference_in_changes_between_members_as_percent_of_their_mean_size": 12.5}}}, {"quantity": "the threshold at 0 K of dissociative attachment, with the electron on what remains, in eV", "methods_and_checks": ["A threshold is the least energy that an electron has to bring for the parts at rest, with no barrier or resonance calculated, and a negative one means that the step gives out energy. Single points in PySCF, in a triple-zeta basis with diffuse functions (quadruple zeta for CCSD(T)), on ωB97X-D3(BJ) structures, with a shared spin–orbit shift and, unless the value is vertical, zero-point energy. A member may never have been made. Each ion has the lowest form that any start reached. Other isomers weren't searched for, and may lie lower. Thresholds of attachment aren't checked against measurements."], "members": [{"member": "e⁻ + HfI(NMe2)2 → Hf(NMe2)2⁻ + I", "note": "The spin–orbit shift, which is only rough for a transition metal's ions, is 0.32 eV for this value.", "ωB97M-V": 3.68, "PBE0-D3(BJ)": 3.8, "r²SCAN-D4": 3.87, "B2GP-PLYP-D3(BJ)": 3.89}, {"member": "e⁻ + HfI(NMe2)3 → Hf(NMe2)3⁻ + I", "ωB97M-V": 4.14, "PBE0-D3(BJ)": 4.16, "r²SCAN-D4": 4.16, "B2GP-PLYP-D3(BJ)": 4.22}], "agreement": {"margin": 0.05, "all methods": {"on_each_member's_sign": {"agree": 2, "disagree": 0}, "on_each_pair's_order": {"agree": 1, "disagree": 0}}, "PBE0-D3(BJ) against ωB97M-V": {"on_each_member's_sign": {"agree": 2, "disagree": 0}, "on_each_pair's_order": {"agree": 1, "disagree": 0}, "mean_difference": 0.07, "mean_absolute_difference_as_percent_of_the_mean_size": 1.8, "mean_absolute_difference_in_changes_between_members_as_percent_of_their_mean_size": 21.7}, "r²SCAN-D4 against ωB97M-V": {"on_each_member's_sign": {"agree": 2, "disagree": 0}, "on_each_pair's_order": {"agree": 1, "disagree": 0}, "mean_difference": 0.105, "mean_absolute_difference_as_percent_of_the_mean_size": 2.7, "mean_absolute_difference_in_changes_between_members_as_percent_of_their_mean_size": 37.0}, "B2GP-PLYP-D3(BJ) against ωB97M-V": {"on_each_member's_sign": {"agree": 2, "disagree": 0}, "on_each_pair's_order": {"agree": 1, "disagree": 0}, "mean_difference": 0.145, "mean_absolute_difference_as_percent_of_the_mean_size": 3.7, "mean_absolute_difference_in_changes_between_members_as_percent_of_their_mean_size": 28.3}}}]}